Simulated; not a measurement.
{"formula": "Ge(SeO3)2", "space_group": "P2_1/c", "property": "point defect", "of": {"defect": "Tb on Ge's site"}, "method": {"name": "HSE06 supercell at one k-point, with the atoms held where r²SCAN left them after a search in PBEsol, and corrected for its size, with the 4f electrons of Tb held in the core, as many as Tb³⁺ has", "program": "VASP 6.6.1, with our DFT code for the band gap and the permittivities, and pydefect 0.10.1 for the correction", "known_error": "This sort of defect wasn't checked systematically, but donors' levels deeper than 0.1 eV were 0.3 eV from measured ones on average, and anion vacancies' 0.5 eV; any level at which the 4f shell of Tb gains or loses an electron is missing, and so is any charge that needs one; it binds localised holes less deeply than our study in r²SCAN, by up to 2 eV in the widest gaps."}, "notes": ["Charges from +3 to −1 were calculated, in a supercell of 72 atoms whose images lie 10.1 Å apart. There, at one mean-value k-point, away from Γ, VASP relaxed 16 defect structures with PBEsol, and then, with r²SCAN, the best at each charge that the defect held. A relaxation stops, often at its first step in the second functional, once it is predicted to gain under 4 meV more in the first or 8 meV in the second, and that gain is counted. One that runs out of steps may have up to 50 meV left. The size correction (after Kumagai and Oba) uses a static permittivity of 6.4 to 8.9 by axis.", "The 4f electrons of Tb are held in the core, so any band edge, level or trapping that they would bring is left out.", "Only the nearest neighbours are listed, so longer bonds may be left out.", "The remaining notes are on the crystal's structure and ground state.", "The gap in r²SCAN is typically 20 to 30% too narrow, by our tests."], "caution": "Some of these results are doubtful; see the notes after them.", "structure": {"cell": {"a": 5.067, "b": 6.879, "c": 8.83, "beta": 124.1}, "sites": [["Ge", "2a", 0, 0, 0], ["Se", "4e", 0.3106, 0.1727, 0.7964], ["O", "4e", 0.1951, 0.0891, 0.242], ["O", "4e", 0.2882, 0.7128, 0.5872], ["O", "4e", 0.2839, 0.1604, 0.9828]], "relaxed_in": "r²SCAN", "starting_structure": "a calculated one from the Materials Project"}, "values": {"host_band_gap_eV": 5.83, "stable_charges": null, "transition_levels": [{"charges": "+2/-1", "above_valence_band_eV": null, "below_conduction_band_eV": null}]}, "ground_state": {"method": "r²SCAN", "program": "our DFT code", "energy_above_hull_meV_per_atom": 0, "magnetic_order": "none"}, "notes_on_the_results": {"notes": ["VASP then ran HSE06 on five of the defect's structures and on the perfect cell, with the atoms held. Those are the states that were stable in r²SCAN or might become so, and the hybrid hasn't tested any other charge. The valence-band top is the perfect cell's highest level, moved by r²SCAN's step from its k-point to the true top, and the gap of 5.8 eV is HSE06's by our DFT code.", "The study in r²SCAN has these doubts. The closed shell at a charge of +1 came out unstable beside a stable open one, from whose structure it wasn't started. So a lower form or spin of it may have been missed, and its energy and levels aren't settled. By this method a hole also traps itself in the perfect crystal, by 0.59 eV, so no more than the rest of its depth binds it to the defect. The hybrid ran only on its structures, so a level beside a charge of +1 isn't settled here either.", "As the Fermi level rises through the gap, the defect's charge seems to go from +2 to −1. (+2/−1) isn't settled, and came out 0.75 eV above the valence-band top and 5.07 eV below the conduction-band bottom. It takes more than one electron at once (negative U), and there the charge +1 lies 0.41 eV higher and 0 lies 0.06 eV higher.", "Counting from the valence-band top, the study from r²SCAN's energies, in the same gap, has (+2/0) unsettled at 0.42 eV; (0/−1) at 1.33 eV. That study's energy at a charge of 0 isn't plain r²SCAN's, whose self-interaction tends to spread a carrier. The trapped hole's energy is taken from its orbital, as calculated in the same structure without that carrier. Not all of that study's levels are settled.", "At a charge of −1, it has 6 O at 2.23 Å, where Ge had 6 O at 1.89 Å. At a charge of +2, with one unpaired electron and 95% of the atoms' spin on two O, it has 6 O at 2.15 to 2.54 Å, where Ge had 6 O at 1.89 Å, and lies 0.3 Å off the site, and one O atom has moved 1.5 Å off its site, and two O have formed a bond of 1.32 Å.", "At a charge of +1, HSE06 leaves a force of 1.0 eV/Å, net of any in the perfect cell, on an atom of a localised state that misses being stable by 0.41 eV, so that state might gain up to some tenths of an eV by relaxing. With self-interaction taken out, the study in r²SCAN traps a hole 1.33 eV from the valence-band top, at a charge of 0. Methods can differ by half an eV or more on such a carrier, even on one structure.", "HSE06 often makes so wide a gap too narrow, by a few tenths of an eV or, in the widest, by over 2 eV, so levels may lie further from one edge or both than is given, and one just inside the true gap may be missed."]}, "run_times": {"this_property": ["Our DFT code, r²SCAN single point (18 atoms, 40 k-points): 8 s on 4 vCPUs (AMD EPYC).", "Our DFT code, HSE06 single point with band energies (18 atoms, 24 k-points, bands at 5 k-points): 74 s on 16 vCPUs (AMD EPYC).", "Our DFT code, r²SCAN single point with band energies (18 atoms, 72 k-points, bands at 4 k-points): 12 s on 4 vCPUs (AMD EPYC).", "Our DFT code, r²SCAN DFPT Γ-point phonons, permittivity and Born charges with their ground state (18 atoms, 40 k-points, further k-points of its own for the field's response): 30 s on 16 vCPUs (AMD EPYC).", "pydefect, finite-size charge corrections, 28 runs: 2 to 5 s each on 4 vCPUs, summing to 86 s.", "Its runs, timed or not, include those on the perfect crystal, and the semilocal search for the defect's structures."]}}